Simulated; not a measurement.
{"formula": "Cs2NaVF6", "space_group": "C2/m", "property": "magnetic ground state among collinear orders", "method": {"name": "r²SCAN+U (U = 1 eV on V)", "program": "dft", "known_error": "On oxides and halides with a U in our tests, it told rightly whether a magnet has a net moment or is an antiferromagnet in 158 of 184, missed measured ordered moments by 0.3 μB on average, and gave an order to 10 of 11 that really have none. Its competing phases and elements may have used one too. Put on one zero, their energies agreed within 0.13 meV per atom in nine of ten, but about one magnetic run in fifty ended in another state."}, "notes": ["The moments are spins alone, and a site's is that within a sphere whose radius is about 0.4 of its atom's shortest bond.", "A label such as V1 counts that element's sites, in the structure's order.", "In our tests on five chlorides and bromides, the gap in r²SCAN with a U was up to 1.5 eV too narrow. We have tested no fluoride, whose gap may be several eV too narrow.", "With a U, an order of the d orbitals can distort a crystal far more than it really does."], "caution": "Some of these results are doubtful; see the notes after them.", "structure": {"cell": {"a": 10.87, "b": 6.248, "c": 10.774, "beta": 109.82}, "sites": [["Cs", "4i", 0.1268, 0, 0.3827], ["Cs", "4i", 0.2837, 0, 0.8468], ["Na", "4i", 0.4034, 0, 0.2103], ["V", "2a", 0, 0, 0], ["V", "2d", 0, 0.5, 0.5], ["F", "4i", 0.1848, 0, 0.1107], ["F", "4i", 0.3954, 0, 0.6167], ["F", "8j", 0.0386, 0.223, 0.891], ["F", "8j", 0.1102, 0.2852, 0.6156]], "relaxed_in": "r²SCAN+U (U = 1 eV on V)", "starting_structure": "a calculated one from the Materials Project"}, "values": {"magnetic_order": "ferromagnetic", "kind_of_order_is_decided_in_this_method": false, "net_moment_μB_per_formula_unit": 2.0, "magnetisation_T": 0.14, "site_moments_μB": {"V1": 1.55, "V2": 1.53}}, "ground_state": {"method": "r²SCAN+U", "program": "dft", "energy_above_hull_meV_per_atom": 0}, "notes_on_the_results": {"notes": ["The lowest orders that were compared lie within 1 meV per magnetic atom of each other, so in this method the crystal would order only below about 10 K, if at all, unless other pairs of spins couple more strongly.", "The crystal's structure is within 0.1 Å of space group R-3m.", "The crystal's relaxation began in space group R-3m with 20 atoms in the primitive cell, and didn't keep that symmetry.", "The magnetic order is undecided, since the lowest states are too close to rank with confidence. One of them has opposed spins and no net moment, and the values are for another.", "This is the lowest state found from ten collinear starts. With the full k-points, and relaxed only where that promised a gain, the best other state, in which the share of pairs that are opposed is 1/3 of V1–V2 at 6.23 Å and all of V1–V1 at 6.25 Å, lies within 0.1 meV per V of it.", "The electrons with a U may settle in several states, and this is the lowest that a search found in this cell. The orbitals with a U have less symmetry than the starting structure, and the atoms were free to follow. A run that starts from free atoms' orbitals, with high parallel spins, ends instead in a metal. That lies 46 meV per atom above the lowest state that a search of the orbitals finds, with both on a starting guess that a learned potential had relaxed and DFT hadn't."]}}